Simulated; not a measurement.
{"formula": "Zr3N4", "space_group": "I-43d", "property": "quasiparticle band gap", "method": {"name": "G₀W₀ from r²SCAN, without phonons or spin–orbit coupling, but for the values that name the coupling", "program": "dft", "known_error": "In our tests on nine chalcogenides, nitrides and silicides of early transition metals, G₀W₀ from r²SCAN missed the measured gap by 0.15 eV on average, and was usually too wide."}, "notes": ["For the gap with spin–orbit coupling, each band edge is moved as the coupling moves it in r²SCAN.", "The DFT code gives the quasiparticle levels, and our own scripts extrapolate them in plane waves and k-points and interpolate them onto a denser mesh of k-points.", "The remaining notes are on the crystal's structure and ground state.", "The measured crystal that matches it was made under high pressure, and may be only metastable at normal pressure.", "A real form can lie above another if it is made at high pressure or temperature. DFT can also misrank two forms, as r²SCAN puts rutile above anatase, and hcp Co above bcc."], "caution": "The crystal's structure or ground state is in some doubt; see the notes after the results.", "structure": {"cell": {"a": 6.776}, "sites": [["Zr", "12a", 0.375, 0, 0.25], ["N", "16c", 0.0647, 0.0647, 0.0647]], "relaxed_in": "r²SCAN", "starting_structure": "a measured one from the Crystallography Open Database"}, "values": {"band_gap_eV": 1.47, "gap_type": "direct", "valence_top_at": "Γ", "conduction_bottom_at": "Γ", "least_direct_gap_eV": 1.47, "numerical_error_eV": 0.07, "quasiparticle_weight_at_valence_top": 0.77, "quasiparticle_weight_at_conduction_bottom": 0.8, "gap_between_the_same_states_in_r²SCAN_eV": 1.01, "gap_between_the_same_states_with_bare_exchange_eV": 8.3, "band_gap_with_spin_orbit_eV": 1.45, "least_direct_gap_with_spin_orbit_eV": 1.45}, "measured": ["Measured: band gap 1.6 eV (cubic Th3P4 type, direct; spectroscopy combined with theory, soft X-ray spectroscopy).", "Measured: band gap 1.6 eV (cubic (c-Zr3N4))."], "ground_state": {"method": "r²SCAN", "program": "dft", "energy_above_hull_meV_per_atom": 61, "band_gap_eV": 1.01, "magnetic_order": "none"}, "notes_on_the_results": {"notes": ["On 125 k-points, with the screening and the empty bands cut off at 100 eV, G₀W₀'s gap is an unconverged 1.13 eV. Extrapolating the mesh, from 64 and 125 points, changes that by 0.00 eV. Extrapolating the basis, by runs with harder PAW files and cutoffs of up to 260 eV on a coarser mesh, and by a remainder that is fitted to higher cutoffs in small cells, changes it by +0.35 eV. The numerical error is about ±0.07 eV, mostly from the basis.", "The remaining notes are on the crystal's structure and ground state.", "The crystal lies 61 meV per atom above another structure of this formula, one from the Materials Project in space group Pnma."]}, "run_times": {"this_property": ["G₀W₀@r²SCAN quasiparticle energies with their ground state, 5 runs (14 atoms): from 10 s (2×2×2 k-mesh, 436 bands, 105 eV screening cutoff) to 79 s (2×2×2 k-mesh, 1,537 bands, 260 eV screening cutoff) on 4 vCPUs (AMD EPYC), summing to 3.1 min.", "G₀W₀@r²SCAN quasiparticle energies with their ground state (14 atoms, 5×5×5 k-mesh, 409 bands, 100 eV screening cutoff): 25 s on 16 vCPUs (Intel Xeon).", "r²SCAN single point with band energies (14 atoms, 4×4×4 k-mesh, bands at 13 k-points): 6 s on 4 vCPUs (AMD EPYC).", "r²SCAN+SOC single point with band energies (14 atoms, 4×4×4 k-mesh, with a search for the band edges over many further k-points): 6 s on 16 vCPUs (AMD EPYC).", "Together these used 21 vCPU-minutes."]}}